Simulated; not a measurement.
{"formula": "MnAu4Zn5", "space_group": "P4/mmm", "property": "magnetocrystalline anisotropy and orbital moments", "method": {"name": "r²SCAN with spin–orbit coupling, in the projected form, by second variation, summed by tetrahedra", "program": "dft", "known_error": "On 20 ferromagnetic metals in our tests, given their measured structures and orders, it had the measured easy direction for 16 and the anisotropy constant within a factor of two for 10, but another order can reverse its sign. r²SCAN has no unique form for spins that can tilt. On 60 random magnets with small cells, in the DFT code but with smearing, older PAW data and coarser k-meshes, the spin–orbit part in its multicollinear form, which we trust less, differed from the projected form's by a median of 21%, and had the other sign for 6. In the projected form, second variation came within 10% of self-consistent runs for 56 of the 58 of those that had both."}, "notes": ["In the calculated order, spins are opposed in all of the Mn–Mn pairs at 3.22 Å and in none at 4.55 Å. The real crystal's pattern can be another.", "With so heavy an element, second variation can be a third off a self-consistent result.", "The anisotropy is for 0 K, and includes the dipolar energy. We haven't tested the orbital moments against measurements.", "An element's sites are numbered as they come in the structure.", "The remaining notes are on the crystal's structure and ground state.", "r²SCAN can give a metal moments that are too large, or that the real one lacks, and can choose the wrong order."], "values": {"anisotropy_constant_MJ_per_m3": -0.24, "anisotropy_energy_meV_per_magnetic_atom": -0.23, "easy_plane_at_right_angles_to": "c", "direction_is_clear_of_the_k_point_error": true, "orbital_moments_μB": {"spins along c": {"Mn": 0.016, "Au1": 0.007, "Au2": 0.002}, "spins along a": {"Mn": -0.001, "Au1": 0.014, "Au2": 0.006}}}, "structure": {"cell": {"a": 3.218, "c": 14.863}, "sites": [["Mn", "1a", 0, 0, 0], ["Au", "2g", 0, 0, 0.1923], ["Au", "2g", 0, 0, 0.3969], ["Zn", "1d", 0.5, 0.5, 0.5], ["Zn", "2h", 0.5, 0.5, 0.096], ["Zn", "2h", 0.5, 0.5, 0.2968]], "relaxed_in": "r²SCAN", "starting_structure": "a calculated one from the Alexandria database"}, "ground_state": {"method": "r²SCAN", "program": "dft", "energy_above_hull_meV_per_atom": 36, "magnetic_order": "antiferromagnetic"}, "notes_on_the_results": {"notes": ["Spin–orbit coupling is added to the collinear state by second variation. In r²SCAN the spin moments within atomic spheres are Mn ±3.96 μB.", "The spins lie in the plane at right angles to c. Along c they cost 0.227 meV per magnetic atom more, so K = −0.236 MJ/m³, to within about 0.020 from the k-points and how they are summed.", "In meV per magnetic atom, the energy along a less that along c is made of −0.288 from spin–orbit coupling in second variation with smearing, +0.011 from removing the smearing and +0.051 from the dipolar fields between the atoms (without a sample's shape). Half the change in each element's spin–orbit energy is Mn +0.034, Au −0.321, Zn −0.034. That splits what two elements cause together equally between them, and would add up to the first part if second order were exact.", "Orbital moments are means over a site's atoms, projected on orthogonalised (Löwdin) atomic orbitals, in second variation, and positive where parallel to the atom's spin.", "The dipolar part is summed over the spin density of the run without spin–orbit coupling. It leaves out each atom's field on itself, taking an atom to be all the points that lie nearest to it. With touching spheres as the atoms, it would be +0.048 meV per magnetic atom, in place of +0.051.", "In its projected form, r²SCAN sees the spin density only along the direction that is being tested, so a tilt of the spins away from that direction has no exchange field.", "The finest k-mesh has 3,456 points. The directions' energies are summed on it by tetrahedra, which have no smearing but converge more slowly with the k-mesh. The density, the spin and orbital moments and the elements' shares have a Gaussian smearing of 0.1 eV. The PAW data and the cutoff, of 528 eV, are the defaults of the DFT code."]}, "run_times": {"this_property": ["r²SCAN single point (20 atoms, 128 k-points, spin-polarised): 25 s on 8 vCPUs (Intel Xeon).", "NumPy and SciPy, dipolar sum over the spin density: 10 s on 8 vCPUs (Intel Xeon).", "r²SCAN single point with force-theorem magnetic anisotropy, continued from the converged state, 3 runs (20 atoms, 128 k-points, spin-polarised): from 1.7 min to 12 min (3,456-point k-mesh for the non-self-consistent bands) on 8 vCPUs (Intel Xeon), summing to 19 min.", "Together these used 2.6 vCPU-hours."]}}